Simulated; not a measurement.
{"formula": "YB6", "space_group": "Pm-3m", "property": "the elastic constants, and the bulk, shear and Young's moduli", "method": {"name": "small strains, starting from the crystal as relaxed in PBE+D3", "program": "our DFT code", "run_in": "PBE+D3", "as_run": ["Our DFT code strained the relaxed crystal, in PBE+D3."], "in_general": "The cell is strained slightly along each independent direction, its atoms are relaxed, and the elastic constants are read from the stresses, in the ground state's own method and magnetic order. The moduli are Hill's means for a dense polycrystal at 0 K. They say how a perfect crystal gives at first, and nothing of when it yields or breaks. Our DFT code, VASP or ABINIT gives the forces and stresses, and our own scripts fit the constants to them. Outside our DFT code they also relax the atoms, and they correct VASP's stress for its cutoff."}, "notes": ["Our DFT code strained the relaxed crystal, in PBE+D3."], "caution": "Some of these results are doubtful; see the notes after them.", "values": {"bulk_modulus_in_GPa": 179, "shear_modulus_in_GPa": 81, "Young's_modulus_in_GPa": 211}, "structure": {"cell": {"a": 4.067}, "sites": [["Y", "1a", 0, 0, 0], ["B", "6f", 0.1986, 0.5, 0.5]], "relaxed_in": "PBE+D3", "starting_structure": "a calculated one from the Materials Project"}, "notes_on_the_results": {"notes": ["Elastic constants in GPa (atoms relaxed under strains of about 2%): C₁₁ = 477, C₁₂ = 30.1, C₄₄ = 34.4.", "A polycrystal, by Hill's mean: bulk modulus 179 GPa, shear modulus 81.1 GPa, Young's modulus 211 GPa, Poisson's ratio 0.30. The crystal is so anisotropic that the mean is only a rough guide, since Reuss's and Voigt's bounds put the shear modulus between 52.1 and 110 GPa."]}, "run_times": {"this_calculation": ["Our DFT code, PBE+D3 relaxation in a fixed cell for the elastic constants, 2 runs (7 atoms, 17×17×17 k-mesh, 5 steps): 14 to 16 s each on 16 vCPUs."]}}